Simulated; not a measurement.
{"series": "The resistance of the (212) twin boundary in C11b conductors", "what_changes": "the conductor, and with it any crystal structure and the boundary's lowest form, such as which element lies on its plane", "about": "These values are gathered from the members' own records, and the series may have further members that aren't given here. A pair of members is compared in the methods that have both. The methods disagree on it if two put it in opposite orders, each by more than any stated margin, and it's otherwise too close to tell if one is within that margin. Signs are counted likewise. A percentage is null where the mean size is within the margin. Agreement between methods doesn't show that they're right.", "quantities": [{"quantity": "the specific resistance at 300 K, in fΩ m²", "methods_and_checks": [{"for": ["MoSi2 (C11b)"], "about": "Landauer transmission from plane-wave DFT, in r²SCAN, PBEsol and LAK (the meta-GGA of Lebeda, Aschebrock and Kümmel), across one flat, ordered boundary that r²SCAN relaxed from potentials' proposals. The resistance leaves out the perfect crystals' ballistic one. We found no usable measurement of the resistance of a boundary or fault in such a compound. On elemental metals' clean boundaries this method missed its lab check, as in earlier studies, since real polycrystals resisted up to several times as much."}, {"for": ["WSi2 (C11b)"], "about": "Landauer transmission from plane-wave DFT, in r²SCAN, PBEsol, LAK (the meta-GGA of Lebeda, Aschebrock and Kümmel) and PBEsol+SOC (with spin–orbit coupling), across one flat, ordered boundary that r²SCAN relaxed from potentials' proposals. The resistance leaves out the perfect crystals' ballistic one. We found no usable measurement of the resistance of a boundary or fault in such a compound. On elemental metals' clean boundaries this method missed its lab check, as in earlier studies, since real polycrystals resisted up to several times as much."}], "members": [{"member": "MoSi2 (C11b)", "note": "In r²SCAN, PBEsol and LAK: a crystal has few channels. ", "r²SCAN": 12.5, "PBEsol": 11.2, "LAK": 13.9}, {"member": "WSi2 (C11b)", "note": "In r²SCAN, PBEsol, LAK and PBEsol+SOC: a crystal has few channels. In the transmission's longer slab r²SCAN leaves a force of 0.14 eV/Å on a relaxed atom.", "r²SCAN": 15.3, "PBEsol": 14.3, "LAK": 16.5, "PBEsol+SOC": 14.1}], "agreement": {"margin": 0.02, "all methods": {"on_each_member's_sign": {"agree": 2, "disagree": 0}, "on_each_pair's_order": {"agree": 1, "disagree": 0}}, "PBEsol against r²SCAN": {"on_each_member's_sign": {"agree": 2, "disagree": 0}, "on_each_pair's_order": {"agree": 1, "disagree": 0}, "mean_difference": -1.15, "mean_absolute_difference_as_percent_of_the_mean_size": 8.3, "mean_absolute_difference_in_changes_between_members_as_percent_of_their_mean_size": 10.7}, "LAK against r²SCAN": {"on_each_member's_sign": {"agree": 2, "disagree": 0}, "on_each_pair's_order": {"agree": 1, "disagree": 0}, "mean_difference": 1.3, "mean_absolute_difference_as_percent_of_the_mean_size": 9.4, "mean_absolute_difference_in_changes_between_members_as_percent_of_their_mean_size": 7.1}}}]}